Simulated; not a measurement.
{"formula": "C14H16AuS6", "space_group": "P-1", "property": "relaxed structure and formation energy", "method": {"name": "r²SCAN+rVV10", "program": "dft", "known_error": "On molecular and organic crystals with hydrogen in our tests, none with a Hubbard U, it put 14 formation energies 0.1 eV per atom below their measured enthalpies, and made volumes 5% too small, on average. Its competing phases and elements may have used any of our builds. Put on one zero, their energies agreed within 0.13 meV per atom in nine of ten, but about one magnetic run in fifty ended in another state."}, "notes": ["The values with spin–orbit coupling rest on a further run, with no atom moved. All the others leave it out.", "The hull is built from a list of measured and predicted phases of these elements, in the same method. Most of those were relaxed by a learned potential and then loosely by DFT, which in a few left the potential's cell as it was.", "In our tests the cohesive energies of 22 transition metals missed by 0.4 eV per atom on average, and a compound carries its elements' errors in proportion.", "The states at the Fermi level are averaged over about 0.1 eV.", "The formation energy leaves out zero-point energy, which matters with so much hydrogen.", "The cohesive energy is relative to free atoms, and not to free molecules.", "An organic compound can lie far above the hull and still keep, since its bonds change only over high barriers.", "The groups are judged by their atoms' distances, and leave out bonds to metals.", "A label such as C1 counts that element's sites, in the structure's order.", "Our list of phases has no other structure of this formula, so none was compared."], "structure": {"cell": {"a": 6.016, "b": 7.336, "c": 10.321, "alpha": 99.57, "beta": 98.37, "gamma": 109.12}, "sites": [["Au", "1a", 0, 0, 0], ["C", "2i", 0.1667, 0.951, 0.3903], ["C", "2i", 0.2969, 0.5608, 0.5866], ["C", "2i", 0.3383, 0.9483, 0.3004], ["C", "2i", 0.3672, 0.9521, 0.8221], ["C", "2i", 0.3995, 0.1523, 0.8411], ["C", "2i", 0.5069, 0.6864, 0.7039], ["C", "2i", 0.4829, 0.1049, 0.2586], ["H", "2i", 0.0646, 0.0435, 0.3642], ["H", "2i", 0.0377, 0.8028, 0.3819], ["H", "2i", 0.1262, 0.5594, 0.6117], ["H", "2i", 0.262, 0.0111, 0.4959], ["H", "2i", 0.2904, 0.4081, 0.5624], ["H", "2i", 0.3145, 0.62, 0.4967], ["H", "2i", 0.3228, 0.3156, 0.3201], ["H", "2i", 0.488, 0.6218, 0.792], ["S", "2i", 0.1647, 0.7902, 0.8909], ["S", "2i", 0.2398, 0.2668, 0.9273], ["S", "2i", 0.3807, 0.7294, 0.2392]], "relaxed_in": "r²SCAN+rVV10", "before_relaxation": {"source": "a measured one from the Crystallography Open Database", "space_group": "P-1", "cell": {"a": 6.082, "b": 7.45, "c": 10.525, "alpha": 96.66, "beta": 97.34, "gamma": 109.17}, "sites": [["Au", "1a", 0, 0, 0], ["C", "2i", 0.178, 0.977, 0.3891], ["C", "2i", 0.285, 0.56, 0.602], ["C", "2i", 0.352, 0.971, 0.3012], ["C", "2i", 0.358, 0.941, 0.8236], ["C", "2i", 0.396, 0.136, 0.8367], ["C", "2i", 0.48, 0.672, 0.7123], ["C", "2i", 0.498, 0.121, 0.2554], ["H", "2i", 0.0628, 0.0246, 0.3485], ["H", "2i", 0.0991, 0.8488, 0.4052], ["H", "2i", 0.1373, 0.5624, 0.6234], ["H", "2i", 0.2593, 0.0596, 0.4699], ["H", "2i", 0.2797, 0.4285, 0.5866], ["H", "2i", 0.3127, 0.6157, 0.5254], ["H", "2i", 0.3714, 0.3337, 0.3095], ["H", "2i", 0.4538, 0.6116, 0.7886], ["S", "2i", 0.1481, 0.7862, 0.8962], ["S", "2i", 0.2511, 0.2554, 0.9234], ["S", "2i", 0.3824, 0.7527, 0.2464]]}}, "values": {"formation_energy_eV_per_atom": -0.034, "energy_above_hull_meV_per_atom": 110, "cohesive_energy_eV_per_atom": 4.56, "band_gap_eV": 0.0, "states_at_fermi_level_per_eV_per_atom": 0.06, "unenhanced_sommerfeld_coefficient_mJ_per_K2_per_mol_of_atoms": 0.14, "density_g_per_cm3": 2.3, "volume_Å3_per_atom": 11.2, "magnetic_order": "none", "formation_energy_with_spin_orbit_eV_per_atom": -0.036, "band_gap_with_spin_orbit_eV": 0.0, "states_at_fermi_level_with_spin_orbit_per_eV_per_atom": 0.06, "covalent_groups_of_non_metals_per_formula_unit": {"C7H8S3": 2}, "dimensions_of_bonding": 0, "is_polar": false, "nearest_neighbours_Å": {"C–H": 1.09, "C–C": 1.37, "C–S": 1.72, "Au–S": 2.32}, "neighbours": {"Au": "4 S (2 at 2.32 and 2 at 2.33 Å) [AuS₄ square]", "C1 and C2": "3 H at 1.09 to 1.10 Å and 1 C at 1.49 to 1.53 Å", "C3 and C4": "2 C at 1.37 to 1.49 Å (114 to 128° apart) and 1 S at 1.73 to 1.74 Å", "C5": "1 C at 1.39 Å and 2 S at 1.72 and 1.73 Å", "C6": "2 H at 1.09 and 1.10 Å (106° apart) and 2 C at 1.49 and 1.53 Å (C–C–C 112°)", "C7": "3 C (1 at 1.37, 1 at 1.43 and 1 at 1.49 Å)", "H1, H2, H3, H4, H5, H6, H7 and H8": "1 C at 1.09 to 1.10 Å", "S1 and S2": "1 C at 1.72 to 1.73 Å and 1 Au at 2.32 to 2.33 Å (C–S–Au 100 to 101°)", "S3": "2 C at 1.73 and 1.74 Å (92° apart)"}, "lowest_mixture_of_other_formulas": [{"formula": "CH4", "space_group": "I-43m", "share_of_atoms": 0.54, "formation_energy_eV_per_atom": -0.258, "structure_is_from": "the Materials Project"}, {"formula": "C", "share_of_atoms": 0.27}, {"formula": "S", "share_of_atoms": 0.135}, {"formula": "AuS", "space_group": "C2/m", "share_of_atoms": 0.054, "formation_energy_eV_per_atom": -0.089, "structure_is_from": "our own calculations"}], "energy_above_that_mixture_meV_per_atom": 110}, "measured": ["Measured at 293 K: a = 6.082 Å, b = 7.450 Å, c = 10.525 Å, α = 96.66°, β = 97.34° and γ = 109.17° (Higashino et al., Inorganic chemistry, 2015; COD 4344175). The relaxed volume is 5.9% smaller. In the measured cell, the relaxed fractional coordinates put every atom but H within 0.21 Å of its measured place, and every H within 0.49 Å. A measured place of H is often rough, above all where it was found with X-rays, which hardly see H and put it too near the atom that it is bonded to.", "Measured: volume 11.90 Å³/atom (293 K, diffraction)."], "notes_on_the_results": {"notes": ["DFT reaches this structure both by itself and after a learned potential has taken the relaxation's first steps. No distortion of lower symmetry was looked for, except any that an order of spins or orbitals brings, so the crystal may be unstable against one.", "Its volume ends 6% smaller than in the measured structure from which it began. The calculation leaves out thermal and zero-point expansion.", "The strongest bonds, judged by their lengths, form separate AuC₁₄H₁₆S₆ groups, and the shortest contact between those is H–H at 2.29 Å. Between atoms other than H it is C–C at 3.38 Å.", "The formation energy is relative to fcc Au, graphite, H₂ molecules and orthorhombic S₈.", "No lower state came from starting with parallel spins.", "Its Fermi level lies about 0.3 eV below a gap of about 0.4 eV, with 1 hole between them for every 37 atoms."]}, "run_times": {"relaxation_and_ground_state": ["The learned potential PET-MAD, first guess at the structure, which DFT may not use (37 atoms): 18 s on 4 vCPUs (Intel Xeon).", "r²SCAN+rVV10 single point, 6 runs (37 atoms): from 10 s (24 k-points, spin-polarised) to 51 s (252 k-points, spin-polarised) on 16 vCPUs (AMD EPYC), summing to 2.0 min.", "r²SCAN+rVV10 relaxation, 6 runs (37 atoms): from 19 s (48 k-points, 4 steps) to 94 s (48 k-points, spin-polarised, 16 steps) on 16 vCPUs (AMD EPYC), summing to 5.5 min.", "r²SCAN+rVV10 single point with band energies (37 atoms, 120 k-points, bands at 304 k-points): 38 s on 16 vCPUs (AMD EPYC).", "r²SCAN+rVV10 single point with density of states (37 atoms, 60 k-points, 480-point k-mesh for the density of states): 20 s on 16 vCPUs (AMD EPYC).", "r²SCAN+rVV10+SOC single point with density of states (37 atoms, 60 k-points, 480-point k-mesh for the density of states): 80 s on 16 vCPUs (AMD EPYC).", "Together these used 2.6 vCPU-hours."]}}